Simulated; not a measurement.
{"formula": "TmAgSi", "space_group": "P-62m", "property": "orbital make-up of the electronic states", "method": {"name": "r²SCAN, with Löwdin's projections of the states", "program": "our DFT code", "known_error": "In our tests on 61 crystals, our DFT code and VASP agreed within 0.05 eV on a centre and 1 point on a share nine times in ten, but another choice of orbitals often changes a share by 10 to 60% of itself, and typically moves a centre by 0.1 eV, or by 0.3 for an early metal's d and 0.7 for a metal's p."}, "notes": ["Our DFT code projects the states on free atoms' orbitals, made orthogonal by Löwdin's method, and our own script averages over energy, so counts and shares are approximate.", "A shell's centre is the mean energy of the middle 80% of its filled states, over all its element's atoms, and its marks are the means around their 10% and 90% points. Its count includes its share of the bonds, so a formally empty shell has one too.", "Energies are from the Fermi level, and states are counted down to −12 eV, or −17 for Tm 5d and Si 3p. A shell may have gaps between its marks, so its centre is a mean and needn't be a level. Weight in a distant band can pull a mark far out, and the centre too.", "Densities of states are of both spins, and are converged to about 5%, except beside narrow peaks and in dips. Those at the Fermi level are averaged over about 0.1 eV, so beside a steep edge they take in its tail.", "The rest of the states lies in shells that aren't named, such as most elements' outer s, or in no orbital, as between the atoms. Most metals' empty p shells aren't projected on, so their neighbours' counts and shares take in part of that weight.", "The d shell of Tm is wide enough to take in part of the neighbours' states, so its weight in the filled states and at the Fermi level can be too high.", "The remaining notes are on the crystal's structure and ground state.", "Tm is calculated as trivalent, with its 4f electrons held in the core, so their moment and levels are left out. Its PAW file is pslibrary's, regenerated with an added f projector that was set by agreement with VASP."], "caution": "The crystal's structure or ground state is in some doubt; see the notes after the results.", "values": {"filled_shells": {"Tm 5d": {"electrons_per_atom": 2.2, "centre_eV": -2.8, "lower_mark_eV": -7.4, "upper_mark_eV": -0.7}, "Ag 4d": {"electrons_per_atom": 9.7, "centre_eV": -5.54, "lower_mark_eV": -6.3, "upper_mark_eV": -4.2}, "Si 3p": {"electrons_per_atom": 3.3, "centre_eV": -2.75, "lower_mark_eV": -6.0, "upper_mark_eV": -0.9}}, "states_at_the_fermi_level_per_eV_per_atom": 0.13, "mean_states_per_eV_per_atom_in_ranges_from_the_fermi_level": {"−1.5 to 0 eV": 0.41, "−0.3 to 0 eV": 0.13, "0 to 0.3 eV": 0.11, "0 to 1.5 eV": 0.4}, "shares_at_the_fermi_level_percent": {"Tm 5d": 60, "Si 3p": 27, "Ag 4d": 6, "the rest": 8}, "states_at_the_fermi_level_per_eV_per_atom_of_its_element": {"Tm 5d": 0.23, "Ag 4d": 0.023, "Si 3p": 0.1}}, "structure": {"cell": {"a": 6.951, "c": 4.129}, "sites": [["Tm", "3f", 0.4182, 0, 0], ["Ag", "3g", 0.7485, 0, 0.5], ["Si", "1a", 0, 0, 0], ["Si", "2d", "1/3", "2/3", 0.5]], "relaxed_in": "r²SCAN", "starting_structure": "a calculated one from the Materials Project"}, "ground_state": {"method": "r²SCAN", "program": "our DFT code", "energy_above_hull_meV_per_atom": 0, "magnetic_order_without_4f_moments": "none"}, "notes_on_the_results": {"notes": ["Within 1.5 eV of the Fermi level the density of states, per eV and atom and averaged over about 0.1 eV, is highest (0.81) at the upper end of that range. Within 1.5 eV of the Fermi level it is lowest (0.11) at +0.20 eV.", "The remaining notes are on the crystal's structure and ground state.", "Learned potentials relaxed some other structures of this formula and put them higher, and DFT didn't calculate them, so one may still be lower."]}, "run_times": {"this_property": ["Our DFT code, r²SCAN single point with density of states (9 atoms, 324 k-points, 1,936-point k-mesh for the density of states): 20 s on 16 vCPUs (AMD EPYC)."]}}